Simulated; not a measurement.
{"formula": "MoH5C9O3F3", "space_group": "P1", "property": "Bader charges", "method": {"name": "r²SCAN+rVV10, with Bader's analysis of the density", "program": "our DFT code", "known_error": "In our tests on over 100 crystals, our DFT code's and VASP's mean charges of an element differed by 0.01 e in the median, and by about 0.3 e at most, in perchlorates, where our DFT code's match a calculation with all the electrons."}, "notes": ["Sites are numbered by element in the order of the structure's list, and are given only where an element's atoms differ by 0.05 e or more.", "A Bader charge is not an oxidation state: in a salt it's usually smaller, and in an alloy it also counts how the atoms share the space.", "Our own script averages the atoms' charges, and gives any maximum of the density on a bond between two like atoms of a non-metal or metalloid to those atoms.", "The remaining notes are on the crystal's structure and ground state.", "In a crystal of molecules, the gap in r²SCAN+rVV10 was typically 35 to 45% narrower than by G₀W₀ in our tests."], "structure": {"cell": {"a": 6.315, "b": 6.417, "c": 6.715, "alpha": 107.56, "beta": 97.57, "gamma": 106.9}, "sites": [["Mo", "1a", 0.0034, 0.0071, 0.0001], ["H", "1a", 0.1119, 0.399, 0.8274], ["H", "1a", 0.192, 0.7201, 0.6596], ["H", "1a", 0.4182, 0.1841, 0.8389], ["H", "1a", 0.6951, 0.0669, 0.6414], ["H", "1a", 0.7459, 0.6505, 0.5437], ["C", "1a", 0.0737, 0.213, 0.7702], ["C", "1a", 0.1166, 0.8539, 0.6823], ["C", "1a", 0.1522, 0.8496, 0.1566], ["C", "1a", 0.2176, 0.2667, 0.26], ["C", "1a", 0.2364, 0.0985, 0.7761], ["C", "1a", 0.7157, 0.6894, 0.9744], ["C", "1a", 0.8032, 0.1339, 0.1675], ["C", "1a", 0.8542, 0.0381, 0.6732], ["C", "1a", 0.8815, 0.8175, 0.6192], ["O", "1a", 0.245, 0.7585, 0.2412], ["O", "1a", 0.3355, 0.4108, 0.4162], ["O", "1a", 0.6895, 0.2121, 0.2639], ["F", "1a", 0.5092, 0.6799, 0.8705], ["F", "1a", 0.679, 0.6567, 0.1591], ["F", "1a", 0.7394, 0.4851, 0.8537]], "relaxed_in": "r²SCAN+rVV10", "starting_structure": "a measured one from the Crystallography Open Database"}, "values": {"mean_charges_e": {"Mo": 1.5, "H": 0.12, "C": 0.39, "O": -1.19, "F": -0.69}, "charges_of_unlike_sites_e": {"C1": -0.16, "C2": -0.15, "C3": 0.92, "C4": 0.93, "C5": -0.17, "C6": 1.54, "C7": 0.91, "C8": -0.15, "C9": -0.14}, "mean_basin_volumes_Å3": {"Mo": 12.9, "H": 6.1, "C": 10.0, "O": 19.6, "F": 14.8}}, "ground_state": {"method": "r²SCAN+rVV10", "program": "our DFT code", "energy_above_hull_meV_per_atom": 400, "magnetic_order": "none"}, "run_times": {"this_property": ["Our DFT code, r²SCAN+rVV10 single point with Bader charges (21 atoms, 180 k-points): 31 s on 16 vCPUs (Intel Xeon)."]}}